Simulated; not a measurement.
{"formula": "Tb(HCO2)3", "space_group": "R3m", "property": "effective masses", "method": {"name": "r²SCAN without spin–orbit coupling or phonons, as the bare bands' conductivity masses, averaged over each edge's carriers at 300 K", "program": "Our DFT code and BoltzTraP2 26.3.1", "known_error": "We have no test with 4f electrons in the core, and in our tests against HSE06 with spin–orbit coupling, r²SCAN's mean masses were 8% off for the electrons of 12 semiconductors and 13% off for the holes of nine, which were mostly too light."}, "notes": ["A carrier's mass is the harmonic mean over directions.", "The distance to the next band is the least at one k-point, among the states within 0.1 eV of the edge.", "Real 4f levels, which are left out, can lie within the gap, and then take the place of a band edge.", "Coordinates of k are in the reciprocal axes of the conventional cell.", "The remaining notes are on the crystal's structure and ground state.", "Tb is calculated as trivalent, with its 4f electrons held in the core, so their moment and levels are left out. Its PAW file is pslibrary's, regenerated with an added f projector that was set by agreement with VASP.", "Tb's filled 4f level can really lie above the anions' bands, and narrow the gap greatly.", "The gap in r²SCAN is usually too narrow, unless a real 4f level lies inside it."], "values": {"electron_mass_mₑ": 1.3, "electron_masses_by_direction_mₑ": {"in the ab plane": 1.2, "along c": 1.6}, "electron_density_of_states_mass_mₑ": 2.1, "effective_density_of_conduction_states_at_300_K_per_cm3": 7.5e+19, "conduction_bottom_at": "zone-boundary point k = (0, 1, 0.5)", "distance_to_the_next_conduction_band_eV": 0.0, "hole_mass_mₑ": 2.1, "hole_masses_by_direction_mₑ": {"in the ab plane": 36, "along c": 0.72}, "hole_density_of_states_mass_mₑ": 13, "effective_density_of_valence_states_at_300_K_per_cm3": 1.2e+21, "valence_top_at": "zone-boundary point k = (0, 1, 0.5)", "distance_to_the_next_valence_band_eV": 0.0}, "structure": {"cell": {"a": 10.377, "c": 3.968}, "sites": [["Tb", "3a", 0, 0, 0], ["H", "9b", 0.1614, 0.8386, 0.4752], ["C", "9b", 0.1797, 0.8203, 0.212], ["O", "9b", 0.1317, 0.8683, 0.9836], ["O", "9b", 0.2493, 0.7507, 0.1608]], "relaxed_in": "r²SCAN", "starting_structure": "a calculated one from the Materials Project"}, "ground_state": {"method": "r²SCAN", "program": "our DFT code", "energy_above_hull_meV_per_atom": 128, "magnetic_order_without_4f_moments": "none"}, "notes_on_the_results": {"notes": ["Two bands meet at the conduction bottom.", "Two bands meet at the valence top."]}, "run_times": {"this_property": ["Our DFT code, r²SCAN single point with band energies (13 atoms, 112 k-points, bands at 72 k-points): 13 s on 4 vCPUs (AMD EPYC).", "Our DFT code, r²SCAN single point with band energies, 4 runs (13 atoms, 112 k-points): from 9 s (bands at 320 k-points) to 13 s (bands at 175 k-points) on 16 vCPUs (AMD EPYC), summing to 45 s.", "BoltzTraP2, band interpolation and Boltzmann transport (13 atoms, 5 bands, 465 irreducible k-points): 8 s on 4 vCPUs (AMD EPYC).", "Together these used 13 vCPU-minutes."]}}